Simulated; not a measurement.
{"formula": "Cu2RuO5", "space_group": "P4mm", "property": "electric field gradients and quadrupole couplings", "method": {"name": "r²SCAN+rVV10", "program": "dft", "known_error": "In our tests on 74 crystals, none a known magnet or with a U, 83 quadrupole couplings lay typically 10% from the measured ones, but small ones can be far off, and in four salts with nearly degenerate d orbitals Fe's Mössbauer splittings were mostly 1.6 to 3 times too large."}, "notes": ["The gradients are for atoms at rest. Vzz is the tensor's principal value of largest size. A coupling is the size of eQVzz/h, for the isotope's tabulated quadrupole moment Q (Stone, IAEA, INDC(NDS)-0833, 2021). A site's number counts its element's sites in the structure's order.", "The gradients are those of the magnetic state, whose order, uneven filling of the orbitals or slight distortion can give a site a gradient or an asymmetry that the structure's symmetry forbids. Where it makes a site's atoms differ, the largest is given. An NQR line leaves out the hyperfine field of that order, which would split it.", "The remaining notes are on the crystal's structure and ground state.", "r²SCAN binds monovalent Cu in oxides too weakly against divalent Cu and the metal, by about 0.1 eV for each Cu atom in our test against measurement. So it makes Cu₂O unstable against CuO and Cu, though the real one is stable.", "Without a U, the gap in r²SCAN+rVV10 of a compound with moments on an open d shell can be several times too narrow.", "r²SCAN+rVV10 can choose the wrong magnetic order, or give one to a crystal that really has none."], "values": {"sites": {"Cu": {"Vzz_1e21_V_per_m2": -6.72, "asymmetry": 0.41, "Vzz_axis": "along c", "isotope": "63Cu", "quadrupole_coupling_size_MHz": 35.7, "highest_NQR_line_MHz": 18.4}, "Ru": {"Vzz_1e21_V_per_m2": 38.0, "asymmetry": 0.0, "isotope": "101Ru", "quadrupole_coupling_size_MHz": 423, "highest_NQR_line_MHz": 127}, "O1": {"Vzz_1e21_V_per_m2": 4.14, "asymmetry": 0.0, "isotope": "17O", "quadrupole_coupling_size_MHz": 2.56, "highest_NQR_line_MHz": 0.769}, "O2": {"Vzz_1e21_V_per_m2": -8.05, "asymmetry": 0.61, "isotope": "17O", "quadrupole_coupling_size_MHz": 4.98, "highest_NQR_line_MHz": 1.41}}}, "structure": {"cell": {"a": 5.375, "c": 4.867}, "sites": [["Cu", "2c", 0.5, 0, 0], ["Ru", "1a", 0, 0, 0.1896], ["O", "1a", 0, 0, 0.5296], ["O", "4d", 0.2285, 0.2285, 0.0364]], "relaxed_in": "r²SCAN+rVV10", "starting_structure": "a calculated one from the Alexandria database"}, "ground_state": {"method": "r²SCAN+rVV10", "program": "dft", "energy_above_hull_meV_per_atom": 179, "magnetic_order": "antiferromagnetic"}, "notes_on_the_results": {"notes": ["By Löwdin's projections, Cu's d orbitals hold 9.29 electrons, and dxy + dx²−y² − (dxz + dyz)/2 − dz² is −0.56, with z along the axis of Vzz. These counts move charge from anions to cations, so they compare only between sites with like neighbours, and to about 0.03 electron. A positive imbalance makes Vzz more positive, but uneven p orbitals, which aren't counted, often outweigh it.", "The remaining notes are on the crystal's structure and ground state.", "The crystal's relaxation began in space group Cm with 8 atoms in the primitive cell, and ended within 0.03 Å of the higher symmetry of space group P4mm."]}, "run_times": {"this_property": ["r²SCAN+rVV10 single point with electric field gradients (8 atoms, 250 k-points, spin-polarised): 45 s on 16 vCPUs (AMD EPYC).", "r²SCAN+rVV10 single point (8 atoms, 250 k-points, spin-polarised): 50 s on 16 vCPUs (AMD EPYC).", "Together these used 25 vCPU-minutes."]}}